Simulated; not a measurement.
{"formula": "HfSi", "space_group": "Pnma", "property": "relaxed structure and ground state", "method": {"name": "LDA", "program": "dft", "in_general": "The crystal is relaxed with density functional theory in a plane-wave PAW code, using LDA, the local density approximation, with spin. DFT starts from a learned potential's guess (PET-MAD or PET-OMat) where that lies near the starting structure, and from the starting structure too where the guess goes far. A few collinear magnetic orders are tried wherever a moment survives, and the relaxation keeps the starting symmetry unless such an order lowers it. All this is at 0 K, for perfectly ordered crystals, without zero-point energy, spin–orbit coupling, a Hubbard U or long-range dispersion forces.", "caveats": ["Its PAW files were made for PBE, and in tests two programs' LDA formation energies typically differed by 0.01 eV per atom, and by 0.02 in oxides."]}, "structure": {"cell": {"a": 6.777, "b": 3.722, "c": 5.165}, "sites": [["Hf", "4c", 0.1751, 0.25, 0.126], ["Si", "4c", 0.0437, 0.25, 0.6406]], "relaxed_in": "LDA", "starting_structure": "a measured one from the Crystallography Open Database", "before_relaxation": {"space_group": "Pnma", "cell": {"a": 6.889, "b": 3.772, "c": 5.223}, "sites": [["Hf", "4c", 0.178, 0.25, 0.124], ["Si", "4c", 0.04, 0.25, 0.63]]}}, "values": {"volume_Å3_per_atom": 16.28, "density_g_per_cm3": 10.53, "formation_energy_eV_per_atom": -0.905, "band_gap_eV": 0.0, "magnetic_order": "none"}, "measured": ["Measured at an unlisted temperature: a = 6.889 Å, b = 3.772 Å and c = 5.223 Å (Russian Metallurgy, page 128, 1969; COD 1538648). The relaxed volume is 4.0% smaller. In the measured cell, the relaxed fractional coordinates put every atom within 0.07 Å of its measured place."], "notes_on_the_results": {"notes": ["Relaxed HfSi: space group Pnma, 8 atoms in the primitive cell, 16.28 Å³ per atom, 10.53 g/cm³", "Neighbours: Hf has 7 Si at 2.66 to 2.85 Å and 6 Hf (2 at 3.28 and 4 at 3.34 Å). Si has 2 Si at 2.43 Å and 7 Hf at 2.66 to 2.85 Å.", "Formation energy: −0.905 eV per atom, from hcp Hf (space group P6_3/mmc) and Si (space group Fd-3m).", "Magnetism: no moments. No lower state came from starting with parallel spins.", "Band gap (LDA): none, as the valence and conduction bands overlap, by at least 0.63 eV. The density of states at the Fermi level, averaged over about 0.1 eV, is 0.20 per eV per atom."]}, "run_times": {"this_calculation": ["LDA single point, 5 runs (8 atoms): from 9 s (240 k-points, spin-polarised, light settings) to 28 s (660 k-points) on 4 vCPUs (Intel Xeon), summing to 76 s.", "LDA relaxation (8 atoms, 280 k-points, 6 steps): 22 s on 4 vCPUs (Intel Xeon).", "LDA single point with band energies, 3 runs (8 atoms, 360 k-points): from 17 s (bands at 65 k-points) to 20 s (bands at 290 k-points) on 4 vCPUs (Intel Xeon), summing to 56 s.", "LDA single point with band energies (8 atoms, 360 k-points, bands at 915 k-points): 10 s on 16 vCPUs (AMD EPYC).", "Together these used 13 vCPU-minutes."]}}